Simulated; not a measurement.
{"formula": "FeNbF6", "space_group": "P-1", "property": "magnetic ground state among collinear orders", "method": {"name": "r²SCAN+U (U = 2.5 eV on Fe)", "program": "dft", "known_error": "On oxides and halides with a U in our tests, it told rightly whether a magnet has a net moment or is an antiferromagnet in 158 of 184, missed measured ordered moments by 0.3 μB on average, and gave an order to 10 of 11 that really have none."}, "notes": ["The moments are spins alone, and a site's is that within a sphere whose radius is about 0.4 of its atom's shortest bond. That holds only a third to three quarters of a 4d or 5d ion's spin."], "caution": "Some of these results are doubtful; see the notes after them.", "values": {"magnetic_order": "ferrimagnetic", "kind_of_order_is_decided_in_this_method": true, "net_moment_μB_per_formula_unit": 3.0, "magnetisation_T": 0.31, "site_moments_μB": {"Fe": 3.45, "Nb": -0.48}, "list_of_orders": [{"order": "parallel spins on Fe with Nb opposed", "energy_meV_per_magnetic_atom": 0}, {"order": "spins opposed in half of the Fe–Fe pairs at 5.17 Å, half at 5.21 Å and none at 5.57 Å", "energy_meV_per_magnetic_atom": 3.0}, {"order": "spins opposed in all of the Fe–Fe pairs at 5.17 Å, all at 5.21 Å and none at 5.57 Å", "energy_meV_per_magnetic_atom": 6.6}, {"order": "spins opposed in none of the Fe–Fe pairs at 5.17 Å, all at 5.21 Å and all at 5.57 Å", "energy_meV_per_magnetic_atom": 8.8}]}, "structure": {"cell": {"a": 5.17, "b": 5.207, "c": 5.779, "alpha": 90.35, "beta": 119.18, "gamma": 118}, "sites": [["Fe", "1a", 0, 0, 0], ["Nb", "1g", 0, 0.5, 0.5], ["F", "2i", 0.1161, 0.2617, 0.7499], ["F", "2i", 0.1182, 0.3741, 0.2621], ["F", "2i", 0.5049, 0.1299, 0.2516]], "relaxed_in": "r²SCAN+U (U = 2.5 eV on Fe)", "starting_structure": "a measured one from the Crystallography Open Database"}, "ground_state": {"method": "r²SCAN+U", "program": "dft", "energy_above_hull_meV_per_atom": 2}, "notes_on_the_results": {"notes": ["By their coarse meshes of k-points, the list's energies can be several meV off.", "The pairs that F bridges at over 140° are Fe–F–Nb at 3.82 to 3.90 Å (143 to 147°), all opposed.", "This is the lowest state found from 19 collinear starts. The list's distances and energies, per Fe, are from rougher runs with fewer k-points, on the structure relaxed from parallel spins. With the two compared states relaxed and with the full k-points, the best other state of short period whose large spins aren't parallel lies 5.0 meV per Fe higher. An order that turns over less often, as with two layers up and two down, lies closer to parallel spins, at +3.2 meV per Fe with the full k-points, but isn't counted as the best other state. The list leaves out further states, from +19.6 up.", "The electrons with a U may settle in several states, and this is the lowest that a search found in this cell.", "The crystal has moments on Nb, which has no U, and in our tests on such compounds the gap in r²SCAN+U was typically a third of HSE06's."]}}